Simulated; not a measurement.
{"formula": "SiOF2", "space_group": "P2_1", "property": "orbital make-up of the electronic states", "method": {"name": "r²SCAN+rVV10, with Löwdin's projections of the states", "program": "our DFT code", "known_error": "In our tests on 61 crystals, our DFT code and VASP agreed within 0.05 eV on a centre and 1 point on a share nine times in ten, but another choice of orbitals often changes a share by 10 to 60% of itself, and typically moves a centre by 0.1 eV, or by 0.3 for an early metal's d and 0.7 for a metal's p."}, "notes": ["Our DFT code projects the states on free atoms' orbitals, made orthogonal by Löwdin's method, and our own script averages over energy, so counts and shares are approximate.", "A shell's centre is the mean energy of the middle 80% of its filled states, over all its element's atoms, and its marks are the means around their 10% and 90% points. Its count includes its share of the bonds, so a formally empty shell has one too.", "What a shell has below the lowest energy that is counted, as in the 2s bands of N, O and F, is left out, so its count can be short.", "Energies are from the valence-band top, and states are counted down to −12 eV. A shell may have gaps between its marks, so its centre is a mean and needn't be a level. Weight in a distant band can pull a mark far out, and the centre too.", "The shares of the highest filled and the lowest empty state are means over any states that are degenerate with them. Those within 0.3 eV can differ, since a flatter band nearby can outweigh that state.", "The remaining notes are on the crystal's structure and ground state.", "The gap of a halide in r²SCAN+rVV10 is typically 25 to 35% too narrow, by our tests."], "caution": "Some of these results are doubtful; see the notes after them.", "structure": {"cell": {"a": 4.903, "b": 8.21, "c": 5.259, "beta": 90.58}, "sites": [["Si", "2a", 0.0199, 0, 0.3174], ["Si", "2a", 0.3159, 0.7466, -0.0069], ["O", "2a", 0.1479, 0.8335, 0.2146], ["O", "2a", 0.1728, 0.5828, 0.8951], ["F", "2a", 0.1541, 0.4654, 0.4404], ["F", "2a", 0.2551, 0.1208, 0.3946], ["F", "2a", 0.3916, 0.2054, 0.9015], ["F", "2a", 0.3491, 0.8681, 0.7645]], "relaxed_in": "r²SCAN+rVV10", "starting_structure": "a calculated one from the Open Quantum Materials Database"}, "values": {"filled_shells": {"Si 3p": {"electrons_per_atom": 0.8, "centre_eV": -3.85, "lower_mark_eV": -5.9, "upper_mark_eV": -1.5}, "O 2p": {"electrons_per_atom": 5.2, "centre_eV": -2.08, "lower_mark_eV": -6.5, "upper_mark_eV": -0.1}, "F 2p": {"electrons_per_atom": 5.6, "centre_eV": -2.64, "lower_mark_eV": -4.5, "upper_mark_eV": -1.1}}, "shares_within_0.3_eV_of_the_valence_band_top_percent": {"O 2p": 77, "F 2p": 20, "Si 3p": 1, "the rest": 1}, "shares_within_0.3_eV_of_the_conduction_band_bottom_percent": {"F 2p": 5, "Si 3p": 5, "O 2p": 1, "the rest": 88}, "shares_of_the_highest_filled_state_percent": {"O 2p": 79, "F 2p": 19, "Si 3p": 1, "the rest": 1}, "shares_of_the_lowest_empty_state_percent": {"F 2p": 5, "O 2p": 1, "the rest": 94}}, "ground_state": {"method": "r²SCAN+rVV10", "program": "our DFT code", "energy_above_hull_meV_per_atom": 20, "magnetic_order": "none"}, "notes_on_the_results": {"notes": ["The rest of the states lies in shells that aren't named, such as most elements' outer s, or in no orbital, as between the atoms. At the conduction-band bottom it is so large that the named shells are a poor description.", "The remaining notes are on the crystal's structure and ground state.", "The crystal lies 20 meV per atom above another structure of this formula, one from our own calculations in space group P2_12_12_1."]}, "run_times": {"this_property": ["Our DFT code, r²SCAN+rVV10 single point with density of states (16 atoms, 75 k-points, 924-point k-mesh for the density of states): 27 s on 16 vCPUs (AMD EPYC)."]}}